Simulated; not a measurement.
{"formula": "BiPoI", "space_group": "P3m1", "property": "refractive index and optical absorption", "method": {"name": "r²SCAN+rVV10 by independent particles, moved to HSE06's gap, without excitons, local fields, phonons or spin–orbit coupling", "program": "dft", "known_error": "In our test on PbTe, whose gap spin–orbit coupling nearly closes, this method falsely made it a solar cell of 28% efficiency."}, "notes": ["Local fields would lower the index and the absorption most for light polarised perpendicular to its layers. In our tests on four layered semiconductors, that index less the one within the layers was 0.2 to 0.6 too high, so a large birefringence may be half the real one, and a small one many times too small or of the wrong sign. If p, d or f levels of Bi, Po and I form a band edge, spin–orbit coupling mixes them, which can shrink the spread between polarisations.", "The onsets share the error of HSE06's gap. In our tests on 56 compounds of Tl, Pb or Bi, HSE06 without spin–orbit coupling missed the measured gap by 0.5 eV on average, and was usually too wide.", "The remaining notes are on the crystal's structure and ground state.", "Nearly all the compounds of Po from which the hull is built are copies of like elements' compounds, so a missing competing phase is likelier than usual.", "Without spin–orbit coupling, the gap in r²SCAN+rVV10 of a compound of Pb, Bi or Po can be far wider than the real one, as it is in PbTe and Bi₂Te₃.", "With spin–orbit coupling a gap in r²SCAN+rVV10 is usually too narrow, so it needn't be nearer the real one than the gap without."], "caution": "Some of these results are doubtful; see the notes after them.", "structure": {"cell": {"a": 4.413, "c": 6.976}, "sites": [["Bi", "1a", 0, 0, 0], ["Po", "1b", "1/3", "2/3", 0.2551], ["I", "1c", "2/3", "1/3", 0.6965]], "relaxed_in": "r²SCAN+rVV10", "starting_structure": "a calculated one, made by putting other elements into a structure from the Materials Project or the Crystallography Open Database, with its cell estimated from like compounds, by learned potentials and a fit to DFT's volumes"}, "values": {"refractive_index_at_long_wavelengths": 3.66, "electronic_permittivity": 13.4, "refractive_index_at_589_nm": 5.0, "refractive_index_at_589_nm_by_polarisation": {"across c": 5.28, "along c": 4.43}, "birefringence_at_long_wavelengths": 0.2, "birefringence_at_589_nm": 0.851, "abbe_number": null, "onset_of_direct_absorption_at_1_per_μm_eV": 1.29, "onset_above_band_gap_eV": 0.15, "onset_of_direct_absorption_at_10_per_μm_eV": 1.89, "direct_absorption_at_589_nm_per_μm": 20, "efficiency_of_an_ideal_solar_cell_0.5_μm_thick_by_direct_absorption_percent": 29.0}, "ground_state": {"method": "r²SCAN+rVV10", "program": "dft", "energy_above_hull_meV_per_atom": 0, "magnetic_order": "none"}, "notes_on_the_results": {"notes": ["Spin–orbit coupling takes much of HSE06's gap, so this spectrum, which lacks it, may be far from the real one.", "Every transition is moved up by 0.17 eV, which makes the least direct gap 1.15 eV, as in HSE06. That is also its band gap, to within 0.02 eV.", "The transition across r²SCAN+rVV10's least direct gap, at A, is allowed: its Kane energy 2|p|²/m is 1.09 eV, as a mean over polarisations (0.00 across c and 3.3 along c).", "Some polarisation reaches 1 per μm at 1.20 eV, and at 1.32 eV all of them do, a spread of 0.12 eV. By axis, it is first reached at 1.32 eV across c and 1.20 eV along c.", "Up to 8 eV, the mean ε₂, smoothed by 0.1 eV, has a peak of 27 at 3.2 eV.", "Light of 589 nm lies above the direct gap, so the index there is the real part of a complex one, which we haven't tested and which can change fast with the wavelength. The mean index rises by 0.1031 from 656 to 486 nm, for an Abbe number of 38.9, which doesn't count, since the crystal absorbs at or near those wavelengths.", "Sunlight (AM1.5G) offers 42.8 mA/cm² above the band gap of 1.14 eV, of which a film 500 nm thick on a mirror, with no reflection at its front, absorbs 37.2. With only the radiative loss of a perfect absorber with that gap, a film's efficiency would be 29.0%.", "Spin–orbit coupling, which is left out, leaves little or no band gap, and may move the onsets too. A solar cell's efficiency could be far from this one."]}, "run_times": {"this_property": ["HSE06 single point with band energies (3 atoms, 144 k-points, bands at 2 k-points): 38 s on 16 vCPUs (AMD EPYC).", "r²SCAN+rVV10 single point with independent-particle optics, 2 runs (3 atoms, 320 k-points): 11 s (1 k-point for the optics, 7 empty bands) and 2.6 min (21 empty bands, k·p interpolation between the k-points) on 4 vCPUs (AMD EPYC).", "Together these used 21 vCPU-minutes."]}}